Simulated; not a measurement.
{"formula": "Ba2Ni7P4", "space_group": "Pmn2_1", "property": "electric field gradients and quadrupole couplings", "method": {"name": "r²SCAN", "program": "our DFT code", "known_error": "In our tests on 74 crystals, 83 quadrupole couplings of various elements lay typically 10% from the measured ones, and within 25% four times in five, though small ones can be far off."}, "notes": ["The gradients are for atoms at rest. Vzz is the tensor's principal value of largest size. A coupling is the size of eQVzz/h, for the isotope's tabulated quadrupole moment Q (Stone, IAEA, INDC(NDS)-0833, 2021). A site's number counts its element's sites in the structure's order."], "caution": "Some of these results are doubtful; see the notes after them.", "structure": {"cell": {"a": 3.724, "b": 9.411, "c": 11.57}, "sites": [["Ba", "2a", 0, 0.0833, 0], ["Ba", "2a", 0, 0.395, 0.1756], ["Ni", "2a", 0, 0.1021, 0.6917], ["Ni", "2a", 0, 0.1798, 0.4119], ["Ni", "2a", 0, 0.4183, 0.4889], ["Ni", "2a", 0, 0.4317, 0.8649], ["Ni", "2a", 0, 0.7455, 0.0738], ["Ni", "2a", 0, 0.7504, 0.2829], ["Ni", "2a", 0, 0.8715, 0.7828], ["P", "2a", 0, 0.0011, 0.2755], ["P", "2a", 0, 0.3303, 0.6762], ["P", "2a", 0, 0.6471, 0.4519], ["P", "2a", 0, 0.6792, 0.8946]], "relaxed_in": "r²SCAN", "starting_structure": "a guess, made by putting other elements into another crystal's structure, and relaxing or resizing it with learned potentials"}, "values": {"sites": {"Ba1": {"Vzz_1e21_V_per_m2": -11.3, "asymmetry": 0.53, "Vzz_axis": "at 51° to its shortest bond (to P)", "isotope": "137Ba", "quadrupole_coupling_size_MHz": 64.4, "highest_NQR_line_MHz": 33.7}, "Ba2": {"Vzz_1e21_V_per_m2": -12.1, "asymmetry": 0.2, "Vzz_axis": "towards a neighbouring Ni", "isotope": "137Ba", "quadrupole_coupling_size_MHz": 69.2, "highest_NQR_line_MHz": 34.8}, "Ni1": {"Vzz_1e21_V_per_m2": -2.38, "asymmetry": 0.67, "isotope": "61Ni", "quadrupole_coupling_size_MHz": 9.32, "highest_NQR_line_MHz": 4.99}, "Ni2": {"Vzz_1e21_V_per_m2": 1.17, "asymmetry": 0.01, "isotope": "61Ni", "quadrupole_coupling_size_MHz": 4.59, "highest_NQR_line_MHz": 2.3}, "Ni3": {"Vzz_1e21_V_per_m2": -1.46, "asymmetry": 0.98, "isotope": "61Ni", "quadrupole_coupling_size_MHz": 5.71, "highest_NQR_line_MHz": 3.28}, "Ni4": {"Vzz_1e21_V_per_m2": -2.27, "asymmetry": 0.57, "isotope": "61Ni", "quadrupole_coupling_size_MHz": 8.9, "highest_NQR_line_MHz": 4.69}, "Ni5": {"Vzz_1e21_V_per_m2": 1.85, "asymmetry": 0.38, "isotope": "61Ni", "quadrupole_coupling_size_MHz": 7.23, "highest_NQR_line_MHz": 3.7}, "Ni6": {"Vzz_1e21_V_per_m2": -0.17, "asymmetry": 0.76, "isotope": "61Ni", "quadrupole_coupling_size_MHz": 0.667, "highest_NQR_line_MHz": 0.364}, "Ni7": {"Vzz_1e21_V_per_m2": 1.4, "asymmetry": 0.99, "isotope": "61Ni", "quadrupole_coupling_size_MHz": 5.49, "highest_NQR_line_MHz": 3.16}, "P1": {"Vzz_1e21_V_per_m2": -1.09, "asymmetry": 0.96}, "P2": {"Vzz_1e21_V_per_m2": -3.16, "asymmetry": 0.42}, "P3": {"Vzz_1e21_V_per_m2": 1.93, "asymmetry": 0.11}, "P4": {"Vzz_1e21_V_per_m2": -2.39, "asymmetry": 0.25}}}, "ground_state": {"method": "r²SCAN", "program": "our DFT code", "energy_above_hull_meV_per_atom": 64, "magnetic_order": "none"}, "notes_on_the_results": {"notes": ["The gradient at Ni1, Ni2, Ni3, Ni4, Ni5, Ni6 and Ni7 is less sure than the known error says. In our repeats of gradients over 0.3 × 10²¹ V/m² that passed our other checks, our DFT code's and VASP's sizes differed by over a quarter at 17 of 48 sites of Ni and 12 of 44 of Ir, against 4% of all others.", "At Ni1, Ni2, Ni3, Ni4, Ni5, Ni6, Ni7, P1, P2, P3 and P4, a coarser mesh of k-points may change the gradient by up to a quarter, or by 0.04 × 10²¹ V/m² where it is small.", "Where the asymmetry is near 1, Vzz's sign and axis say little."]}, "run_times": {"this_property": ["Our DFT code, r²SCAN single point with electric field gradients, 2 runs (26 atoms): 1.9 min (144 k-points) and 2.3 min (240 k-points) on 16 vCPUs (Intel Xeon)."]}}